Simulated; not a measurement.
{"property": "formation energy and charge levels of a defect in a 2D semiconductor or insulator", "host": "monolayer WTe₂ (2H)", "formula": "WTe2", "defect": "an adatom of Cl", "symbol": "Cl_ad", "series": ["Adatoms on monolayer WTe₂, with what is put in changing", "Monolayers with Cl as an adatom, with the host changing"], "method": "Plane-wave PAW DFT in our DFT code, on a free-standing monolayer that repeats only in its plane, with no symmetry and no vibrations. r²SCAN+rVV10 made 88 rough relaxations in a cell of 36 sites at one k-point, from different sites, remade bonds, random moves and net spins, and from the lowest neutral shapes among 120 relaxations in the learned potential PET-MAD and in another. r²SCAN+rVV10 relaxed the lowest few at each charge in the main cell of 108 sites at Γ, and HSE06, which has no dispersion here, relaxed the lowest few of those, and each charge's shape at the next. r²SCAN+rVV10 also tried HSE06's lowest. rev-vdW-DF2 relaxed only r²SCAN+rVV10's lowest, or failing that HSE06's. Each of these three functionals has its own lattice, which is held. Forces were brought under 0.025 eV/Å. The charges from −2 to +2 were tried. The screened hybrid is a single point on HSE06's structure. It is r²SCAN with a share of exact exchange that follows the sheet's calculated screening, from 5% at short range to 100% at long range. Spin–orbit coupling is only in the values that name it, which are single points with any moment along the normal. Each listed charge's lowest state in the main cell was tested by our DFT code's search for lower electronic states. A charged cell is corrected to a lone defect by our own form of the dielectric-slab correction (after Komsa and others, Phys. Rev. X 4, 031044), with r²SCAN+rVV10's static polarisabilities and the far atoms' potentials.", "lab_check_and_known_error": "This kind missed its lab check for levels, sites and ionisation energies, and passed it for the type of doping. The levels were measured by tunnelling in Mo and W dichalcogenides on substrates, while these sheets are free, and are themselves uncertain by 0.1 to 0.35 eV. With spin–orbit shifts added, HSE06's one-electron levels missed 21 measured depths by 0.30 eV on average (14% of the gap, against a mark of 10%), mostly by being shallower, and ordered 87% of clearly different pairs rightly. Its charge transition levels missed 12 by 0.29 eV (15%), the screened hybrid's by 0.27 (14%), and both ordered only 55% rightly. HSE06 had the measured type of doping in 24 of 26 cases, and the site, shape or spin in 10 of 14, some of them measured on thicker crystals, and two hosts' ionisation energies missed by 3% on average. Before doubtful measurements were set aside those were 25 of 29, 10 of 15 and, for three hosts, 6%. No formation energy was checked against a measurement. In r²SCAN+rVV10, and mostly in Mo and W dichalcogenides, a cell about twice as large moved formation energies and levels by 0.02 eV on average (under 1% of the mean energy or gap), though a shallow carrier's can move by 0.2. In that functional VASP repeated 49 formation energies to 0.02 eV on average (0.7% of their mean size), and 99 levels to under 0.01 eV (0.3% of the gap). In 59 cases from across this kind, a search with three times the starts found an HSE06 state that was over 0.1 eV lower (4% of a typical gap) at 10 of 195 charges, by up to 0.85 eV, though at none in a Mo or W dichalcogenide.", "definitions": "A defect counts as named while its guests stay near their sites and no other atom leaves its own by most of a bond. Other defects of the same atoms, such as swaps, weren't searched in full. Charge transition levels are thermodynamic, between the lowest shapes and spins found at each charge, and include the weakly screened energy of charging a sheet in vacuum. Of the band gaps, only the screened hybrid's and G₀W₀'s have that energy too, so a level just beyond another method's edge (a negative depth) can be inside a free sheet's gap. The screened hybrid's depths can be a few tenths of an eV too large, as its gap is mostly wider than G₀W₀'s and lacks spin–orbit coupling. A substrate or a dielectric would narrow the gap, and make donors and acceptors shallower. A carrier spreads over the cell if its mean weight on the outer half of the atoms is over 60% of that on all. A charge that is only such a carrier isn't counted, and a method that doesn't hold a charge has no value for its levels. A defect that is positive at mid-gap acts as a donor, and one that is negative as an acceptor, while a neutral one may still be a deep trap. There two charges are given where a level lies within 0.1 eV, and a neutral defect's spread carrier counts as given up. The screening length is 2π times the in-plane polarisability. One-electron levels are Kohn–Sham eigenvalues above that method's valence band, aligned by the far atoms with no charge correction. They're among the ten bands on either side of the last filled one, less those that spread over the cell. Without spin or spin–orbit coupling each holds two electrons. HSE06's solid reservoirs have r²SCAN+rVV10's cells, which are scaled to its own minimum unless they hold layers, chains or molecules. In a limit that is rich in one of the host's elements, the monolayer sets the other's, and no further compound is considered. A method in which the monolayer is unstable against its elements has no such limits. Heights count from the bent sheet, and nearest atoms are in Å from the defect's middle, with z along the normal. Moments are Hirshfeld's. A small v is a vacancy.", "notes": ["This semiconducting 2H form of WTe₂ is metastable. In r²SCAN+rVV10 the 1T′ monolayer is 0.12 eV lower for each formula unit.", "Cl_ad(0) is counted, in r²SCAN+rVV10 and the runs that start from it, with another shape. There: One Cl lies 2.38 Å beyond the sheet's outer plane of atoms, in a hollow, with 3 Te at 3.12 and 3.14 (×2) Å.", "At the charge +2, r²SCAN+rVV10 didn't hold a further hole at the defect.", "At the charge -2 an atom drifted away from the sheet in at least one method, so the levels and the stable charges leave it out."], "host_values": {"lattice_constants_Å": {"HSE06": [3.52], "r²SCAN+rVV10": [3.538], "rev-vdW-DF2": [3.541]}, "bonds_in_HSE06_Å": {"W–Te": [2.71]}, "band_gap_eV": {"HSE06": 1.53, "screened hybrid": 1.9, "r²SCAN+rVV10": 1.18, "rev-vdW-DF2": 1.1, "r²SCAN+rVV10 with spin–orbit coupling": 0.86, "G₀W₀ from r²SCAN, on HSE06's structure": 1.71}, "valence_band_from_the_vacuum_eV": {"HSE06": -5.0, "screened hybrid": -5.2, "r²SCAN+rVV10": -4.88, "rev-vdW-DF2": -4.9, "r²SCAN+rVV10 with spin–orbit coupling": -4.59}, "static_screening_length_in_r²SCAN+rVV10_Å": 61.4, "carriers_trapped_by_the_perfect_sheet": {"about": "In the same cells and methods, the sheet with no defect was searched for a pair of holes or of electrons that traps itself, from joined atoms and broken bonds, and in HSE06 for a single carrier, from a few distortions. A positive depth means that they are lower trapped than in the band, and a negative one that the state is metastable. No barrier to trapping was calculated, and none of this was checked against a measurement.", "states": [{"carriers": "an electron", "structure_in_HSE06": "No bond is made or broken. The largest moment is 0.49 μB, on W.", "transition": "(0/-1)", "below_the_conduction_band_eV": {"HSE06": -0.28, "screened hybrid": -0.08}}]}, "formation_energy_eV_per_formula_unit": {"HSE06": -0.39, "r²SCAN+rVV10": 0.01, "rev-vdW-DF2": 0.06}}, "formation_energy_when_neutral_eV": {"caution": "Some of these results are doubtful; see the notes after them.", "from Cl₂ gas": {"HSE06": 0.25, "r²SCAN+rVV10": -0.09, "rev-vdW-DF2": -0.17}, "notes_on_the_results": {"caution": ["At the charge 0, r²SCAN+rVV10 has another shape or spin than HSE06, and rev-vdW-DF2 starts from that."]}}, "energy_released_as_the_free_neutral_atom_joins_the_sheet_eV": {"HSE06": 1.05, "r²SCAN+rVV10": 1.4, "rev-vdW-DF2": 1.59}, "charge_with_the_Fermi_level_at_mid_gap": {"HSE06": "-1", "screened hybrid": "-1", "r²SCAN+rVV10": "-1", "rev-vdW-DF2": "-1"}, "charges_stable_within_the_gap": {"HSE06": [1, 0, -1], "screened hybrid": [1, 0, -1]}, "charge_transition_levels": [{"transition": "(+1/0)", "caution": "Some of these results are doubtful; see the notes after them.", "from_the_vacuum_eV": {"HSE06": -4.66, "screened hybrid": -4.75, "r²SCAN+rVV10": -4.78, "rev-vdW-DF2": -4.93, "r²SCAN+rVV10 with spin–orbit coupling": -4.91}, "above_the_valence_band_eV": {"HSE06": 0.34, "screened hybrid": 0.45, "r²SCAN+rVV10": 0.1, "rev-vdW-DF2": -0.04, "r²SCAN+rVV10 with spin–orbit coupling": -0.32}, "below_the_conduction_band_eV": {"HSE06": 1.19, "screened hybrid": 1.45, "r²SCAN+rVV10": 1.08, "rev-vdW-DF2": 1.13, "r²SCAN+rVV10 with spin–orbit coupling": 1.18}, "notes_on_the_results": {"caution": ["In r²SCAN+rVV10 with spin–orbit coupling a carrier spreads over the cell, unlike in HSE06. At the charge 0, r²SCAN+rVV10 has another shape or spin than HSE06, and rev-vdW-DF2 starts from that."]}}, {"transition": "(0/-1)", "caution": "Some of these results are doubtful; see the notes after them.", "from_the_vacuum_eV": {"HSE06": -4.54, "screened hybrid": -4.54, "r²SCAN+rVV10": -4.51, "rev-vdW-DF2": -4.53, "r²SCAN+rVV10 with spin–orbit coupling": -4.28}, "above_the_valence_band_eV": {"HSE06": 0.45, "screened hybrid": 0.66, "r²SCAN+rVV10": 0.37, "rev-vdW-DF2": 0.36, "r²SCAN+rVV10 with spin–orbit coupling": 0.31}, "below_the_conduction_band_eV": {"HSE06": 1.07, "screened hybrid": 1.24, "r²SCAN+rVV10": 0.81, "rev-vdW-DF2": 0.73, "r²SCAN+rVV10 with spin–orbit coupling": 0.55}, "notes_on_the_results": {"caution": ["In r²SCAN+rVV10 with spin–orbit coupling a carrier spreads over the cell, unlike in HSE06. At the charge 0, r²SCAN+rVV10 has another shape or spin than HSE06, and rev-vdW-DF2 starts from that."]}}], "agreement_of_the_methods": "HSE06, r²SCAN+rVV10 and rev-vdW-DF2 disagree on the sign of the formation energy from the elements, and span 0.42 eV, or 168% of the largest. HSE06, screened hybrid, r²SCAN+rVV10 and rev-vdW-DF2 agree on its charge at mid-gap. From the vacuum, the 4 functionals' (+1/0) levels span 0.27 eV, or 18% of HSE06's gap. From the vacuum, the 4 functionals' (0/-1) levels span 0.03 eV, or 2% of HSE06's gap.", "states": [{"charge": 1, "method": "HSE06", "net_spin_μB": 0, "structure": "One Cl lies 1.95 Å beyond the sheet's outer plane of atoms, in line with a site of Te along the normal, with 1 Te at 2.38 Å. Of the host's atoms, these have drawn together: Te–Te from 3.59 to 2.95 Å.", "Bader_charges_e": ["Cl -0.49"], "one_electron_levels_in_the_gap_eV": {"HSE06": ["1.33: empty, 42% on Te, 38% on W, 20% on Cl", "1.44: empty, 71% on W, 29% on Te", "1.47: empty, 56% on W, 44% on Te"], "r²SCAN+rVV10 with spin–orbit coupling": ["0.60 (×2): empty"]}, "charge_correction_eV": 0.66, "nearest_atoms": ["Cl 0.00 0.00 3.74", "Te 0.00 0.00 1.36", "Te -1.77 3.08 1.88", "Te 1.78 -3.08 1.88", "Te 1.77 3.08 1.88", "Te -1.78 -3.08 1.88", "Te -3.56 -0.01 1.88", "Te 3.56 -0.01 1.88"]}, {"charge": 0, "method": "HSE06", "net_spin_μB": 1, "structure": "One Cl lies 2.42 Å beyond the sheet's outer plane of atoms, leaning from its nearest atom, with 1 Te at 2.67 Å.", "largest_moments_μB": ["Cl 0.37", "Te 0.25", "W 0.21"], "Bader_charges_e": ["Cl -0.52"], "one_electron_levels_in_the_gap_eV": {"HSE06": ["0.78: down, empty, 39% on Te, 32% on Cl, 30% on W"], "r²SCAN+rVV10 with spin–orbit coupling": []}, "nearest_atoms": ["Cl 0.00 0.00 4.22", "Te 0.01 -0.86 1.70", "Te -1.76 2.20 1.83", "Te 1.78 2.20 1.83", "Te -3.52 -0.88 1.83", "Te 3.54 -0.88 1.83"], "next_states_found": [{"higher_by_eV": {"HSE06": 0.03}, "net_spin_μB": 1, "structure": "One Cl lies 2.37 Å beyond the sheet's outer plane of atoms, in a hollow, with 3 Te at 3.12 Å."}]}, {"charge": -1, "method": "HSE06", "net_spin_μB": 0, "structure": "One Cl lies 2.49 Å beyond the sheet's outer plane of atoms, in a hollow, with 3 Te at 3.20 Å.", "Bader_charges_e": ["Cl -0.77"], "one_electron_levels_in_the_gap_eV": {"HSE06": [], "r²SCAN+rVV10 with spin–orbit coupling": []}, "charge_correction_eV": 0.85, "nearest_atoms": ["Cl 0.00 0.00 4.30", "Te 0.00 -2.04 1.84", "Te -1.77 1.02 1.84", "Te 1.77 1.02 1.84", "W -1.74 -1.01 0.03", "W 1.75 -1.01 0.03", "W 0.00 2.02 0.03", "Te -3.52 -2.03 1.81", "Te 0.00 4.06 1.81", "Te 3.52 -2.03 1.81"], "next_states_found": [{"higher_by_eV": {"HSE06": 0.15}, "net_spin_μB": 0, "structure": "One Cl lies 2.65 Å beyond the sheet's outer plane of atoms, in line with a site of W along the normal, with 3 Te at 3.30 and 3.33 (×2) Å. No covalent bond's length joins the Cl to the sheet."}]}], "lowest_neutral_shapes_of_the_search": [{"method": "r²SCAN+rVV10, roughly, in the small cell", "above_the_lowest_eV": 0.0, "net_spin_μB": 1, "structure": "One Cl lies 2.41 Å beyond the sheet's outer plane of atoms, leaning from its nearest atom, with 1 Te at 2.68 Å."}, {"method": "r²SCAN+rVV10, roughly, in the small cell", "above_the_lowest_eV": 0.08, "net_spin_μB": 1, "structure": "One Cl lies 2.36 Å beyond the sheet's outer plane of atoms, in a hollow, with 3 Te at 3.09, 3.13 and 3.18 Å."}], "run_times": ["r²SCAN+rVV10 single point in our DFT code (36 atoms): 15 s on 4 vCPUs (AMD EPYC).", "r²SCAN+rVV10 rough relaxations of the search, up to eight in turn, in our DFT code, 17 runs (37 atoms): 104 to 5,184 s each on 4 vCPUs (AMD EPYC, Intel Xeon).", "relaxations with a learned potential, and not DFT (37 atoms): 11 s on one shared H100.", "relaxations with the learned potential PET-MAD, and not DFT (37 atoms): 121 s on 16 vCPUs (AMD EPYC).", "r²SCAN+rVV10 single point in our DFT code, 5 runs (108 to 109 atoms): 45 to 231 s each on 16 vCPUs (AMD EPYC, Intel Xeon).", "r²SCAN+rVV10 relaxation in our DFT code, 11 runs (109 atoms): 86 to 14,732 s each on 16 vCPUs (AMD EPYC, Intel Xeon).", "HSE06 single point in our DFT code (108 atoms): 13 s on one H100.", "HSE06 relaxation in our DFT code, 10 runs (109 atoms): 14 to 30 s each on one H100.", "HSE06 search for a lower electronic state in our DFT code, 4 runs (109 atoms): 47 to 65 s each on one H100.", "r²SCAN+rVV10 search for a lower electronic state in our DFT code, 4 runs (109 atoms): 619 to 1,476 s each on 16 vCPUs (Intel Xeon).", "screened hybrid single point in our DFT code (108 atoms): 33 s on one H200.", "screened hybrid single point with a search for a lower electronic state in our DFT code, 3 runs (109 atoms): 53 to 138 s each on one H100.", "rev-vdW-DF2 single point in our DFT code (108 atoms): 26 s on 16 vCPUs (AMD EPYC).", "rev-vdW-DF2 relaxation with a search for a lower electronic state in our DFT code, 3 runs (109 atoms): 102 to 543 s each on 16 vCPUs (Intel Xeon).", "r²SCAN+rVV10 spin–orbit single point in our DFT code (108 atoms): 17 s on one H200.", "r²SCAN+rVV10 spin–orbit single point with a search for a lower electronic state in our DFT code, 3 runs (109 atoms): 24 to 61 s each on one H100."]}